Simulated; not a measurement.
{"formula": "Ba2MgSi2O7", "space_group": "P-42_1m", "property": "point defect", "of": {"defect": "P on Si's site"}, "method": {"name": "HSE06 supercell at one k-point, with the atoms held where r²SCAN left them after a search in PBEsol, and corrected for its size", "program": "VASP 6.6.1, with our DFT code for the band gap and the permittivities, and pydefect 0.10.1 for the correction", "known_error": "Twenty donors' levels were 0.13 eV from measured ones on average, but the eight deeper than 0.1 eV were 0.3 off and the worst 1.2."}, "notes": ["Charges from +1 to −1 were calculated, in a supercell of 48 atoms whose images lie 9.8 Å apart. There, at one mean-value k-point, away from Γ, VASP relaxed twelve defect structures with PBEsol, and then, with r²SCAN, the best at each charge that the defect held. A relaxation stops, often at its first step in the second functional, once it is predicted to gain under 4 meV more in the first or 8 meV in the second, and that gain is counted. One that runs out of steps may have up to 50 meV left. The size correction (after Kumagai and Oba) uses a static permittivity of 7.4 to 8.0 by axis.", "Only the nearest neighbours are listed, so longer bonds may be left out.", "The remaining notes are on the crystal's structure and ground state.", "The gap in r²SCAN is typically 20 to 30% too narrow, by our tests."], "caution": "Some of these results are doubtful; see the notes after them.", "structure": {"cell": {"a": 8.214, "c": 5.424}, "sites": [["Ba", "4e", 0.1648, 0.6648, 0.4899], ["Mg", "2a", 0, 0, 0], ["Si", "4e", 0.3629, 0.8629, 0.0448], ["O", "2c", 0, 0.5, 0.8616], ["O", "4e", 0.3593, 0.8593, 0.7487], ["O", "8f", 0.0778, 0.1944, 0.8226]], "relaxed_in": "r²SCAN", "starting_structure": "a calculated one from the Materials Project"}, "values": {"host_band_gap_eV": 6.27, "stable_charges": null, "transition_levels": [{"charges": "+1/-1", "above_valence_band_eV": null, "below_conduction_band_eV": null}]}, "ground_state": {"method": "r²SCAN", "program": "our DFT code", "energy_above_hull_meV_per_atom": 0, "magnetic_order": "none"}, "notes_on_the_results": {"notes": ["VASP then ran HSE06 on four of the defect's structures and on the perfect cell, with the atoms held. Those are the states that were stable in r²SCAN or might become so, and the hybrid hasn't tested any other charge. The valence-band top is the perfect cell's highest level, moved by r²SCAN's step from its k-point to the true top, and the gap of 6.3 eV is HSE06's by our DFT code.", "As the Fermi level rises through the gap, the defect's charge seems to go from +1 to −1. (+1/−1) isn't settled: at a charge of 0, the study in r²SCAN, with self-interaction taken out, traps its electron, and the hybrid binds it less than that study does, and by under 0.6 eV if at all, on a structure from that study. Whatever that state's energy, the charges +1 and −1 cross 5.35 eV above the valence-band top and 0.92 eV below the conduction-band bottom, so the donor level is at least that deep. The charge of −1 may not be stable at all, since the state at a charge of 0 may lie lower.", "Counting from the valence-band top, the study from r²SCAN's energies, in the same gap, has (+1/−1) at 5.23 eV.", "At a charge of +1, it has 4 O at 1.51 to 1.58 Å, where Si had 4 O at 1.61 to 1.67 Å. At a charge of −1, it has 3 O at 1.55 to 1.67 Å, where Si had 4 O at 1.61 to 1.67 Å (of which 1 O is now 3.90 Å away), and lies 0.8 Å off the site, and 2 O atoms have moved 1.2 to 1.5 Å off their sites.", "These further numbers aren't settled. A state at a charge of 0 isn't counted, since a carrier is bound less than in r²SCAN with its self-interaction taken out. If it is counted, then by HSE06's own states, at +1, 0 and −1, (+1/0) lies 0.11 eV inside the conduction band.", "HSE06 often makes so wide a gap too narrow, by a few tenths of an eV or, in the widest, by over 2 eV, so levels may lie further from one edge or both than is given, and one just inside the true gap may be missed."]}, "run_times": {"this_property": ["Our DFT code, r²SCAN single point (24 atoms, 24 k-points): 11 s on 4 vCPUs (AMD EPYC).", "Our DFT code, HSE06 single point with band energies (24 atoms, 16 k-points, bands at 1 k-point): 58 s on 16 vCPUs (AMD EPYC).", "Our DFT code, r²SCAN single point with band energies (24 atoms, 54 k-points, bands at 4 k-points): 17 s on 4 vCPUs (AMD EPYC).", "Our DFT code, r²SCAN DFPT Γ-point phonons, permittivity and Born charges with their ground state (24 atoms, 24 k-points, further k-points of its own for the field's response): 50 s on 16 vCPUs (AMD EPYC).", "pydefect, finite-size charge corrections, 17 runs: 2 to 3 s each on 4 vCPUs (AMD EPYC), summing to 38 s.", "Its runs, timed or not, include those on the perfect crystal, and the semilocal search for the defect's structures."]}}